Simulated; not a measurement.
{"formula": "NaAl(CO3)(OH)2", "space_group": "Imma", "property": "elastic stiffness", "method": {"name": "r²SCAN, from the stresses under strains of about 1% with the atoms relaxed, at 0 K", "program": "dft", "known_error": "In our tests of r²SCAN on semiconductors and insulators without moments, the bulk modulus was typically 6% from the measured one (167 crystals), and the shear modulus 4%, mostly too high (57)."}, "notes": ["The constants are the independent ones, in Voigt's notation, with x along a and y in the plane of a and b.", "The first three moduli are a polycrystal's, as Hill's means of Reuss's and Voigt's bounds, and they give the sound speeds and the Debye temperature. The hydrostatic bulk modulus is a single crystal's, in the limit of zero pressure. The minimum conductivity is Cahill's estimate of what vibrations alone would carry in the same solid fully disordered, at high temperature, and isn't the crystal's.", "An elastically stable crystal can still have unstable vibrations.", "The remaining notes are on the crystal's structure and ground state.", "The gap in r²SCAN is typically 20 to 30% too narrow, by our tests."], "caution": "Some of these results are doubtful; see the notes after them.", "structure": {"cell": {"a": 5.577, "b": 6.731, "c": 10.38}, "sites": [["Na", "4a", 0, 0, 0], ["Al", "4c", 0.25, 0.25, 0.25], ["H", "8h", 0, 0.0502, 0.72], ["C", "4e", 0, 0.25, 0.4983], ["O", "4e", 0, 0.25, 0.6192], ["O", "8h", 0, 0.0677, 0.2246], ["O", "8i", 0.2018, 0.25, 0.4352]], "relaxed_in": "r²SCAN", "starting_structure": "a calculated one from the Materials Project"}, "values": {"bulk_modulus_GPa": 61.1, "shear_modulus_GPa": 24.4, "young_modulus_GPa": 64.5, "poisson_ratio": 0.32, "elastically_stable": true, "elastic_constants_GPa": {"C11": 197, "C12": 19.6, "C13": 26.8, "C22": 73.4, "C23": 53.7, "C33": 105, "C44": 17.9, "C55": 28.6, "C66": 10.2}, "density_g_per_cm3": 2.45, "hydrostatic_bulk_modulus_GPa": 58.3, "bulk_modulus_bounds_GPa": [58.3, 63.9], "shear_modulus_bounds_GPa": [19.1, 29.7], "universal_anisotropy_index": 2.9, "bulk_over_shear_modulus": 2.51, "young_moduli_along_x_y_z_GPa": [189, 45.7, 64.5], "linear_compressibilities_along_x_y_z_per_TPa": [3.6, 10.2, 3.42], "longitudinal_sound_speed_km_per_s": 6.17, "transverse_sound_speed_km_per_s": 3.15, "mean_sound_speed_km_per_s": 3.53, "debye_temperature_K": 492, "minimum_lattice_thermal_conductivity_W_per_m_K": 1.5}, "measured": ["Measured: density 2.436 g/cm³ (dawsonite, single crystal, measured density).", "Measured: density 2.4 g/cm³ (dawsonite).", "Measured: density 2.44 g/cm³ (dawsonite, specific gravity)."], "ground_state": {"method": "r²SCAN", "program": "dft", "energy_above_hull_meV_per_atom": 0, "magnetic_order": "none"}, "notes_on_the_results": {"notes": ["The crystal is so anisotropic that its polycrystal's shear modulus, and what follows from that, is only a rough guide.", "The remaining notes are on the crystal's structure and ground state.", "The crystal's relaxation began in space group Ima2 with 20 atoms in the primitive cell, and ended within 0.03 Å of the higher symmetry of space group Imma."]}, "run_times": {"this_property": ["r²SCAN relaxation in a fixed cell for the elastic constants, 7 runs (20 atoms, 120 k-points): from 7 s (1 step) to 31 s (6 steps) on 16 vCPUs (AMD EPYC), summing to 2.2 min."]}}